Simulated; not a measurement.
{"step": "TaCp2* → Ta(Cp)* + (Cp)*", "abbreviations": {"Cp": "cyclopentadienyl, C5H5"}, "face": "ε-TaN(10-11)", "about": "Part of a network of reactions for the thermal atomic layer deposition of TaN on itself. The slab was cut from the crystal at rev-vdW-DF2's lattice (a = 5.210, c = 2.913 Å), and is 9.2 Å thick, with its lowest 58% of atoms held and N outermost. In rev-vdW-DF2 it had the lowest surface energy of 12 endings with the film's own formula, of 4 low-index faces that aren't polar, each in its smallest cell. In rev-vdW-DF2's tests of this slab with Cl, CO and an adatom, a finer k-mesh than the energies' moved an energy of adsorption by up to 0.02 eV (0.7%), a wider cell (where the site was the same) by 0.006 eV (0.3%), and more held layers by 0.03 eV (1.1%), where the percentages are of those energies' mean size. Vibrations are taken on a rigid slab, so by the reduced mass the stretch of a bond to one of its N, other than H's, can be a quarter or more too low. The film is taken to be this form of the crystal, though it may grow in another, or be amorphous.", "method": "Plane-wave PAW DFT in our DFT code. rev-vdW-DF2 made the structures and vibrations, from starts that learned potentials proposed, and r²SCAN+rVV10, optB88-vdW and RPBE are single points on those structures. optB88-vdW is close kin to rev-vdW-DF2, so their agreement shows little, and RPBE has no dispersion, so it binds large fragments too weakly. A star marks what is adsorbed. Each fragment is alone in its cell on a clean face, where a film that grows is crowded and rough. Energies are electronic, with no zero-point energy unless they say so. The slab is Ta84N84, with its lowest 98 atoms held, in a cell of 1.96 nm² by 27.5 Å, with a dipole correction. Its k-mesh is 2×2 shifted for structures and 2×2 shifted for energies, which are extrapolated from a Gaussian smearing of 0.2 eV. Each energy had a search for lower electronic states. rev-vdW-DF2's also tested for a magnet, and the other methods have spin only where it found one. Wavenumbers are with the slab held still, so by the reduced mass the stretch of a bond to one of its atoms is too low, by up to about half where that atom is much the lighter. Reactants and products are each at their lowest found, and apart, from runs that aren't among those timed here. Atoms count as bonded within 1.22 times the sum of their covalent radii plus 0.1 Å, and hollows of different stacking aren't told apart.", "search": "The learned potential PET-MAD began 32 scans, and refined the lowest, which it also tried at 24 other places. Another learned potential climbed from 32 copies of the lowest tops. A second search began from a low pose of TaCp2* that DFT had relaxed. DFT tried 4 of the lowest paths, and a lower one may exist. Moves between sites and conformers are taken to be faster than the step. One calculator jumped between all these structures, which is the likely cause of any warning on its trajectory's energy.", "known_errors": ["Against 15 barriers of small molecules on Ru, Rh, Ir and NiAl, derived from measurements (three are those of functionals that match molecular beams, one of them RPBE), the mean absolute error was 0.41 eV (46% of the mean size) in rev-vdW-DF2, 0.50 (55%) in r²SCAN+rVV10, 0.35 (39%) in optB88-vdW and 0.16 (18%) in RPBE. On average rev-vdW-DF2 put the 7 from the gas 0.56 eV (77%) too low, the 5 splittings on the surface 0.29 eV (31%) too low and the 3 recombinations 0.28 eV (22%) too high. In rev-vdW-DF2, 29 differences between them of over 0.2 eV (0.87 on average) were 58% off, and 86% had the right sign. So rev-vdW-DF2 missed our pass mark (0.2 eV and 25%, with differences under 50% off and 85% right in sign). RPBE met it. Trends between faces are barely tested. No measured case had a halogen, a precursor or a large ligand, or was on Mo or a silicide.", "In all 26 whole reactions that were checked against tabulated enthalpies (of metal halides, carbonyls and RuO₄), all four methods put the way from the gaseous precursor to the film too far uphill, by a mean 1.6 to 1.9 eV a molecule (47% to 57% of the mean size). Their spread doesn't show this error, and how it's shared among the steps is unknown.", "A random 162 steps were searched again on PET-MAD alone, about three times as hard and from another seed. In rev-vdW-DF2 its top was over 0.1 eV lower (about 14% of a typical barrier) in 24, and that much higher in 11. Only 10 of the lower ones were converged saddles that lead to the products, and those were at most 0.5 eV lower.", "As a test of the program alone, VASP made r²SCAN+rVV10 single points on the same structures for 1099 steps of smaller fragments without spin. Its barriers differed from our DFT code's by a mean 0.004 eV (0.6% of their mean size), and by at most 0.03."], "outcome": "On the lowest proposed path DFT couldn't converge this step's saddle, so the barrier is only an estimate, which may be too high or too low. The top is no stationary point: DFT relaxed it with its reacting coordinates held where PET-MAD's path was highest, and with springs on any other bond within the adsorbate that was about to part. ", "reaction_energy_eV": {"rev-vdW-DF2": -0.14, "r²SCAN+rVV10": -0.22, "optB88-vdW": -0.21, "RPBE": -0.25, "range": "0.11 eV, 54% of their mean size (0.08 eV without RPBE)", "signs": "agree"}, "in_rev-vdW-DF2": {"apart": {"TaCp2*": "Ta to 2 N and 4 Ta; C to 1 Ta (×2); C to 1 N and 2 Ta; C to 2 Ta (×2)", "Ta(Cp)*": "Ta to 2 N and 4 Ta; C to 1 Ta", "(Cp)*": "C to 1 Ta (×2); C to 2 Ta; C to 3 Ta"}, "at_the_top": {"bonds_to_the_slab_Å": {"Ta1–N(s)": [1.99, 2.02], "Ta1–Ta(s)": [2.75, 2.83, 3.15, 3.15], "C2–Ta(s)": [2.36], "C4–Ta(s)": [2.38], "C6–N(s)": [1.49], "C6–Ta(s)": [2.66, 2.68], "C8–Ta(s)": [2.37, 2.42], "C10–Ta(s)": [2.37, 2.47], "C12–Ta(s)": [2.58], "C14–Ta(s)": [2.38]}, "own_bonds_Å": {"Ta1–C2": 2.42, "Ta1–C4": 2.39, "C2–C4": 1.52, "C4–C6": 1.59, "C6–C8": 1.59, "C2–C10": 1.53, "C8–C10": 1.52, "C12–C14": 1.45, "C14–C16": 1.43, "C16–C18": 1.41, "C12–C20": 1.43, "C18–C20": 1.41}, "bader_charge_e": -0.55, "bader_charges_e": {"Ta1": 1.3, "C2": -0.41, "C4": -0.47, "C6": 0.33, "C8": -0.46, "C10": -0.4, "C12": -0.23, "C14": -0.28, "C16": -0.05, "C18": -0.11, "C20": -0.04}, "work_function_eV": {"clean": 4.27, "with_it": 3.7}, "d_band_centre_of_the_bonded_atoms_when_clean_eV": 0.92, "largest_move_of_a_slab_atom_Å": 0.2, "wavenumbers_cm-1": "37i 46 78 112 147 154 190 193 231 270 279 323 369 390 452 494 577 580 620 653 696 714 743 753 763 779 797 809 819 844 858 866 889 923 972 982 989 1019 1023 1031 1042 1091 1138 1150 1214 1218 1229 1240 1246 1311 1329 1394 1413 2874 2888 2907 2916 2940 3048 3056 3074 3118 3128"}}, "notes": ["Whatever has over nine atoms other than H is in a wider cell than the rest. Each energy is taken against its own cell's clean slab.", "Another path has a saddle in rev-vdW-DF2, at +0.98 eV from this top."], "run_times": ["a search for a fragment's poses with the learned potential PET-MAD (189 atoms): 1,818 s on 16 vCPUs (Intel Xeon).", "a search for a step's saddles with the learned potential PET-MAD, 2 runs (189 atoms): 4,120 to 6,161 s each on 16 vCPUs (AMD EPYC, Intel Xeon).", "a run of our DFT code that needed more memory, 3 runs (168 to 189 atoms): 312 to 1,524 s each on 16 vCPUs (AMD EPYC, Intel Xeon).", "rev-vdW-DF2 search for a saddle and its ends in our DFT code, with the learned potential PET-MAD choosing the steps (189 atoms): 7,776 s on 32 vCPUs (Intel Xeon).", "rev-vdW-DF2 relaxation of a slab in our DFT code (168 atoms): 202 s on 16 vCPUs (Intel Xeon).", "rev-vdW-DF2 single point on a slab in our DFT code, with a search for lower electronic states, 2 runs (168 to 189 atoms): 820 to 890 s each on 32 vCPUs (AMD EPYC, Intel Xeon).", "r²SCAN+rVV10 single point on a slab in our DFT code, with a search for lower electronic states, 2 runs (168 to 189 atoms): 996 to 1,000 s each on 16 vCPUs (Intel Xeon).", "optB88-vdW single point on a slab in our DFT code, with a search for lower electronic states, 2 runs (168 to 189 atoms): 215 to 496 s each on 16 vCPUs (Intel Xeon).", "RPBE single point on a slab in our DFT code, with a search for lower electronic states, 2 runs (168 to 189 atoms): 431 to 659 s each on 16 vCPUs (Intel Xeon).", "rev-vdW-DF2 single point on a slab in our DFT code, with a search for lower electronic states (168 atoms): 192 s on 16 vCPUs (AMD EPYC).", "searches for saddles and their ends with a learned potential, and not DFT (189 atoms): 34 s on one shared H100.", "rev-vdW-DF2 search for a saddle and its ends in our DFT code, with the learned potential PET-MAD choosing the steps, 2 runs (189 atoms): 2,321 to 22,868 s each on 16 vCPUs (Intel Xeon).", "rev-vdW-DF2 force constants of an adsorbate by finite differences in our DFT code, 4 runs (189 atoms): 3,172 to 15,446 s each on 16 vCPUs (AMD EPYC, Intel Xeon)."]}